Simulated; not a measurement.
{"formula": "Re2C", "space_group": "P6_3/mmc", "property": "the elastic constants, and the bulk, shear and Young's moduli", "method": {"name": "small strains, starting from the crystal as relaxed in MS2", "program": "VASP 6.6.1", "run_in": "MS2", "as_run": ["VASP strained the relaxed crystal, in MS2."], "in_general": "The cell is strained slightly along each independent direction, its atoms are relaxed, and the elastic constants are read from the stresses, in the ground state's own method and magnetic order. The moduli are Hill's means for a dense polycrystal at 0 K. They say how a perfect crystal gives at first, and nothing of when it yields or breaks. Our DFT code, VASP or ABINIT gives the forces and stresses, and our own scripts fit the constants to them. Outside our DFT code they also relax the atoms, and they correct VASP's stress for its cutoff."}, "notes": ["VASP strained the relaxed crystal, in MS2."], "structure": {"cell": {"a": 2.832, "c": 9.818}, "sites": [["Re", "4f", "1/3", "2/3", 0.608], ["C", "2c", "1/3", "2/3", 0.25]], "relaxed_in": "MS2", "starting_structure": "a calculated one from the Materials Project"}, "values": {"bulk_modulus_in_GPa": 435, "shear_modulus_in_GPa": 286, "Young's_modulus_in_GPa": 703}, "notes_on_the_results": {"notes": ["Elastic constants in GPa (atoms relaxed under strains of about 2%, x along a and y in the plane of a and b): C₁₁ = 777, C₁₂ = 244, C₁₃ = 221, C₃₃ = 1007, C₄₄ = 274.", "A polycrystal, by Hill's mean: bulk modulus 435 GPa, shear modulus 286 GPa, Young's modulus 703 GPa, Poisson's ratio 0.23."]}, "run_times": {"this_calculation": ["The learned potential PET-OMat, finite-difference Hessian to precondition DFT's relaxation, 4 runs (6 atoms): 11 to 12 s each on 4 vCPUs (AMD EPYC), summing to 46 s.", "VASP, MS2 relaxation in a fixed cell for the elastic constants, 2 runs (6 atoms, 4,032 k-points, 3 steps): 5.8 to 6.8 min each on 16 vCPUs (AMD EPYC).", "VASP, MS2 relaxation in a fixed cell for the elastic constants, 2 runs (6 atoms, 4,032 k-points, 3 steps): 15 to 17 min each on 32 vCPUs.", "Together these used 21 vCPU-hours."]}}